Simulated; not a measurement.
{"property": "charge levels of a point defect", "host": "silicon", "formula": "Si", "space_group": "Fd-3m", "defect": "an interstitial Co", "symbol": "Co_i", "method": "The defects' values and the gaps are calculated by DFT, and not measured. The main ones are the hybrid HSE06's, with r²SCAN's beside them where those were obtained. The program is the DFT code, a plane-wave PAW code, at 420 eV, with one mean-value k-point in each supercell. In every functional the cell is held at r²SCAN's lattice, and the host's sites and the distances between them are r²SCAN's. At each charge r²SCAN relaxed many starts in the small cell (sites, bonds made or broken, spins and random moves), and the best of those in the main cell. HSE06 then relaxed the best few at the charges that might be stable, with further starts where a carrier might settle on one atom. In the main cell the lowest states' energies add r²SCAN's change from that k-point to a 2×2×2 mesh. Charged cells have Kumagai and Oba's correction (Phys. Rev. B 89, 195205), by our own code, with the static permittivity. Band edges are the perfect crystal's in the same functional, a hybrid's from a coarse mesh plus r²SCAN's change to a fine one, and they aren't shifted to the measured gap. As a check of the size, r²SCAN's lowest structures were relaxed again in the large cell. There is no spin–orbit coupling, dispersion term or vibrational energy. Each run's spin is collinear and fixed. Open shells with no net spin were tried only on dangling bonds in a covalent crystal, or where some moments had turned over by themselves. Holes on separate anions were mostly tried only with parallel spins, so their net spin is undecided.", "known_error": "Against 60 measured levels of pairs, most of them in Si and none a deep one in an oxide, this method's HSE06 missed by 0.09 eV on average and by at most 0.42, so close levels or spins may be in the wrong order, and 14 of the 60 came out metastable or at or beyond a band's edge. Against 18 measured binding energies HSE06 missed by 0.21 eV on average and by at most 0.74, nearly always binding too strongly. Other functionals' values weren't checked against measurements. Levels in wide-gap oxides and nitrides are probably less sure, since they move with the share of exact exchange. The large cell moved about 95% of r²SCAN's levels and bindings by 0.09 eV or less, though it tends to move a layered host's further. Searching 61 defects again, with three times the random moves, found a lower state in HSE06 for 5 of them, by 0.2 to 0.5 eV, and at 7 of 183 stable charges.", "definitions": "Each charge has the lowest sites, shape and spin that were found for it, so a level may join states on unlike sites. Levels are thermodynamic. Stable charges, structures and unlabelled values are HSE06's. A level at or just beyond an edge is of a localised state, and may lie inside the real gap, above all where HSE06's is too narrow. Another functional's values are for the same charges, from its own valence band, and may lie outside its own gap. They're left out where no such state was obtained in it, or its lowest isn't counted. A state isn't counted if a carrier has over 30% of its weight spread on the far half of the atoms, so shallow, hydrogen-like levels are missing, and such a donor or acceptor shows as charged across the gap. Nor is one in which the host breaks down at an extreme charge, by joining its anions with more holes than the parts bring or by further atoms leaving their sites, though most that have a milder charge's shape do count, as do most pairs with v_O at +2. Such states weren't searched in full. A state's energy is its cell's less the perfect cell's, with its electrons exchanged at the valence band's top and no reservoir for its atoms. Its nearest atoms are in Å from its middle. An atom's moment is the spin in its share of the cell, which can be a neighbour's dangling bond's. A small v is a vacancy.", "notes_with_values_in_HSE06_unless_they_name_another_method": ["Some of these results are doubtful; see the notes after them."], "band_gap_eV": {"HSE06": 1.14, "r2SCAN": 0.77}, "stable_charges_in_HSE06": [1, 0], "charge_transition_levels": [{"transition": "(+1/0)", "above_valence_band_eV": {"HSE06": 1.09, "r2SCAN": 0.53, "r2SCAN_in_the_large_cell": 0.53}, "below_conduction_band_in_HSE06_eV": 0.05}], "states": [{"method": "HSE06, with r²SCAN's change to the finer mesh in its energy", "charge": 1, "stable_for_fermi_levels_eV": [0.0, 1.09], "net_spin_μB": 2, "structure": "One Co lies between the sites, with 10 Si at 2.42 to 2.74 Å. Its largest moments, in μB, are 1.81 on Co.", "energy_eV": {"HSE06": -5123.86}, "of_which_Kumagai_Oba_correction_eV": 0.16, "nearest_atoms": ["Co 0.00 0.00 0.00", "Si -1.40 -1.40 1.40", "Si 1.40 -1.39 -1.40", "Si 1.40 1.41 1.40", "Si -1.40 1.41 -1.40", "Si 0.00 -2.74 0.00", "Si -2.74 0.00 0.00", "Si 0.00 0.00 2.74", "Si 0.00 0.01 -2.74", "Si 2.74 0.01 0.00", "Si 0.00 2.74 0.00"], "next_state_found": {"method": "HSE06", "higher_by_eV": {"HSE06": 0.54}, "net_spin_μB": 2, "structure": "One Co lies between the sites, with 6 Si at 2.31 to 2.38 Å. Its largest moments, in μB, are 1.72 on Co."}}, {"method": "HSE06, with r²SCAN's change to the finer mesh in its energy", "charge": 0, "stable_for_fermi_levels_eV": [1.09, 1.14], "net_spin_μB": 1, "structure": "One Co lies between the sites, with 6 Si at 2.32 to 2.33 Å. Its largest moments, in μB, are 1.17 on Co.", "energy_eV": {"HSE06": -5122.77}, "of_which_Kumagai_Oba_correction_eV": 0, "nearest_atoms": ["Co 0.00 0.00 0.00", "Si 2.10 0.70 0.70", "Si -0.70 0.70 -2.10", "Si 0.70 -0.71 2.10", "Si -2.10 -0.71 -0.70", "Si -0.70 -2.10 0.70", "Si 0.70 2.10 -0.71"], "next_state_found": {"method": "HSE06, with r²SCAN's change to the finer mesh in its energy", "higher_by_eV": {"HSE06": 0.02}, "net_spin_μB": 3, "structure": "One Co lies between the sites, with 10 Si at 2.42 to 2.74 Å. Its largest moments, in μB, are 1.89 on Co."}}, {"method": "HSE06, with r²SCAN's change to the finer mesh in its energy", "charge": -1, "stable_for_fermi_levels_eV": null, "net_spin_μB": 0, "structure": "One Co lies between the sites, with 6 Si at 2.26 to 2.36 Å.", "energy_eV": {"HSE06": -5121.259}, "of_which_Kumagai_Oba_correction_eV": 0.051}], "search": {"charges_tried": [-3, -2, -1, 0, 1, 2, 3], "r2SCAN_relaxations_in_the_small_cell": 429, "r2SCAN_relaxations_in_the_main_cell": 32, "HSE06_relaxations": 9}, "host_crystal": {"lattice": "relaxed in r²SCAN", "primitive_cell_Å": ["0.0000 2.7221 -2.7221", "-2.7221 -2.7221 0.0000", "0.0000 2.7221 2.7221"], "atoms_Å": ["Si -2.0415 0.6805 -2.0416", "Si -0.6805 2.0416 2.0416"], "static_permittivity_in_r2SCAN_xx_yy_zz": [11.7, 11.7, 11.7], "supercells": {"small": {"atoms": 64, "nearest_image_Å": 10.9}, "main": {"atoms": 216, "nearest_image_Å": 16.3, "matrix": [[-3, -6, -3], [-3, 0, 3], [-3, 0, -3]], "k_point": [0.23, -0.23, -0.25]}, "large": {"atoms": 512, "nearest_image_Å": 21.8}}}, "notes_on_the_results": {"notes_with_values_in_HSE06_unless_they_name_another_method": ["Co_i(0) has another spin within 0.1 eV, so its spin is undecided."]}, "run_times": ["search of many r²SCAN relaxations, four at a time, in the small cell, 7 runs (65 atoms): 520 to 1,937 s each on 16 vCPUs (AMD EPYC).", "r²SCAN relaxation, in the main cell, 33 runs: 70 to 492 s each on 8 vCPUs (AMD EPYC).", "HSE06 band edges, in the primitive cell (2 atoms): 7 s on 32 vCPUs (AMD EPYC).", "r²SCAN band edges, in the primitive cell, 2 runs (2 atoms): 6 to 14 s each on 32 vCPUs (AMD EPYC).", "HSE06 relaxation, in the main cell, 10 runs: 7 to 49 s each on one H100.", "r²SCAN single point, in the main cell on 2×2×2 k-points, 15 runs: 87 to 334 s each on 16 vCPUs (AMD EPYC).", "r²SCAN single point, in the main cell, 5 runs: 62 to 193 s each on 8 vCPUs (AMD EPYC).", "r²SCAN relaxation, in the large cell: 113 s on 32 vCPUs (AMD EPYC).", "r²SCAN relaxation, in the large cell, 3 runs: 11 to 16 s each on one H100."]}